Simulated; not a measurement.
{"what": "Modifying a surface, as before an etch: added F, on bare β-Mo₂N(001)", "coverage": "1 F atom in the cell, which is 0.7 per nm², or 1/8 for each (1×1) cell of the unreconstructed face", "series": "The coverage changes, through 1, 4, 8, 12, 16, 24 and 32 in the cell.", "method": "Plane-wave PAW DFT in our DFT code, with a smooth cutoff centred on 570 eV, a Γ-centred 3×3 mesh, a dipole correction, and Gaussian smearing of 0.2 eV, extrapolated to zero. Slabs and gases were relaxed in r²SCAN+rVV10. RPBE and rev-vdW-DF2 are single points on the r²SCAN+rVV10 structures and lattice, and of those only rev-vdW-DF2 has dispersion. The cell keeps the untreated lattice, so a modified layer can be strained. Energies have no zero-point, thermal or spin–orbit terms, and none is a barrier. Each slab's energy had a search for lower electronic states, spin-polarised ones included. Each gas is the lowest of a few shapes, in each functional's own lowest spin, which needn't be the measured ground state.", "starting_surface": "Mo₆₄N₃₂, over 144.3 Å². The slab was cut from the bulk crystal, with 4 atomic layers. The lowest 2 are held at the bulk's places. The best arrangements from annealing with the learned potential PET-MAD-S were at most 0.01 eV lower in DFT. In r²SCAN+rVV10 this slab is slightly lower with weak magnetic moments, which may be an artefact of the functional.", "search": "Basin hopping with short anneals, on the learned potentials PET-MAD-XS and PET-MAD-S (1.6), which have no spin, tried 4,792 structures, with the added atoms on the surface, in its bonds and beneath it. The surface's own atoms could move, but none was added or lost. A structure didn't count if a molecule had come off, if two like added atoms had bonded, if one lay among the held atoms, or if it stood over 6 Å above the starting top. DFT calculated 3 of them and relaxed 3, with PET-MAD-S choosing the optimiser's steps. The lowest in this cell needn't be the real surface's form, nor one that it can reach.", "known_errors": "This surface's values haven't been checked against measurements. On elemental metals, r²SCAN+rVV10 overbound 14 measured adatoms by a mean 12% of their bonds (0.41 eV), and RPBE erred by 5%. Against nine measured enthalpies of reactions among main-group gases, the bare electronic energies were off by a mean 2% (0.16 eV) in r²SCAN+rVV10, 8% in RPBE, 5% in rev-vdW-DF2 and 2% in HSE06. Against four of tungsten's fluorides, which also lack spin–orbit coupling, r²SCAN+rVV10 overbound by a mean 7% (0.9 eV). Removal energies haven't been checked against measurements, and aren't etch rates. They can jump by several eV between coverages, with how well the hole heals. Of about 1,600 whose remaining atoms another calculation also reached, a fifth were over 10% lower with the rest in its lowest known form. RPBE's removal energies can be far below the others'. In one test each on Si, TiN and HfO₂, relaxing the slabs in RPBE at its own volume raised them by 1, 5 and 19% (up to 0.65 eV), which closed under a fifth of that difference. A second search, twice as hard and from another seed, ended over 0.05 eV a cell above or below the first in 3 of 78 plain overlayers, and in 33 of 76 rebuilt layers. Those 33 differed by a median 3% of the mean reaction energy (0.04 eV), and four by over 10%. On the same structures and one k-point, VASP differed from our DFT code by a mean 0.7% in both 173 reaction energies (0.01 eV) and 100 removal energies (0.03 eV).", "doubts": ["Some of these results are doubtful; see the notes after them."], "lowest_structure_in_r²SCAN+rVV10": "The added atoms lie on the surface, and break none of its back bonds.", "reaction_energies_eV (negative is downhill)": [{"reaction": "1/2 F₂(g) → F(surface)", "mean_from_the_starting_surface": {"r²SCAN+rVV10": -4.33, "RPBE": -3.79, "rev-vdW-DF2": -4.05}, "methods_on_its_sign": "they agree"}, {"reaction": "F(g) → F(surface)", "mean_from_the_starting_surface": {"r²SCAN+rVV10": -5.19, "RPBE": -4.77, "rev-vdW-DF2": -5.23}, "methods_on_its_sign": "they agree"}, {"reaction": "HF(g) → F(surface) + 1/2 H₂(g)", "mean_from_the_starting_surface": {"r²SCAN+rVV10": -1.51, "RPBE": -1.1, "rev-vdW-DF2": -1.34}, "methods_on_its_sign": "they agree, but in r²SCAN+rVV10 the starting surface's own lower form could account for its being downhill"}], "taking_off_an_atom": {"about": "The energy to take one atom of the surface into the gas, alone or with ligands from within 5 Å. PET-MAD-S ranked up to 12 unlike atoms that have enough within that reach, mostly with only their own and the nearest others, and DFT relaxed what the easiest of those left behind. That had no further search, so each value is an upper bound on its reaction's energy in this cell. A lone atom was taken from a modified site. Bonds and moves are net changes, since a like atom can drop into the hole. Only these products were tried.", "from_this_surface": [{"leaves_as": "MoF(g)", "its_unpaired_electrons_in_r²SCAN+rVV10": 5, "energy_eV": {"r²SCAN+rVV10": 7.05, "RPBE": 6.35, "rev-vdW-DF2": 7.72}, "methods_on_the_sign": "they agree", "bonds_cut": {"Mo–N": 3}, "its_ligands": "It had 1 of its 1 ligand already.", "atoms_tried": 6, "largest_move_of_the_rest_Å": 0.14, "doubts": ["Some of these results are doubtful; see the notes after them."], "notes_on_the_results": {"doubts": ["It's magnetic in r²SCAN+rVV10 (8.7 μB over all atoms) but hardly or not at all in RPBE, so that may be r²SCAN's known excess of magnetism.", "In r²SCAN+rVV10 the program warned of: unconfirmed state.", "In RPBE the program warned of: unconfirmed state.", "In rev-vdW-DF2 the program warned of: unconfirmed state."]}}], "from_the_starting_surface": [{"leaves_as": "Mo(g)", "its_unpaired_electrons_in_r²SCAN+rVV10": 6, "energy_eV": {"r²SCAN+rVV10": 6.78, "RPBE": 6.46, "rev-vdW-DF2": 7.76}, "methods_on_the_sign": "they agree", "bonds_cut": {"Mo–N": 3}, "atoms_tried": 3, "largest_move_of_the_rest_Å": 0.22, "doubts": ["Some of these results are doubtful; see the notes after them."], "notes_on_the_results": {"doubts": ["It's magnetic in r²SCAN+rVV10 (8.7 μB over all atoms) but hardly or not at all in RPBE, so that may be r²SCAN's known excess of magnetism.", "In r²SCAN+rVV10 the program warned of: unconfirmed state.", "In RPBE the program warned of: unconfirmed state.", "In rev-vdW-DF2 the program warned of: unconfirmed state."]}}]}, "the_modified_layer": {"about": "All in r²SCAN+rVV10, as means over each group. For the surface's own atoms, two numbers are the values before and after the modification. Bonds are judged by distance. A back bond joins two of the starting surface's atoms, other than H and terminal groups, and counts as broken once it's 25% longer or another atom has gone into it. ICOHP (more negative for a stronger covalent bond, and not a bond energy) and the bond order ICOBI come from our DFT code's own, still provisional projection, and compare only between bonds of the same elements. Bader's charges are left out where their basins are in doubt. Löwdin's depend on the projection, and show only trends.", "added_atoms": [{"atoms": "1 F, bonded to 1 Mo", "height_over_those_Å": 1.91, "Bader_charge_e": -0.69, "Löwdin_charge_e": -0.49, "F–Mo": {"length_Å": 1.915, "ICOHP_eV": -5.33, "ICOBI": 0.61}}], "lowest_and_highest_added_atom_over_the_starting_top_Å": [1.71, 1.71], "mean_distance_to_the_nearest_like_added_atom_Å": {"F": 12.01}, "the_surface's_atoms": [{"atoms": "1 Mo, bonded to 1 F of the added atoms", "rise_Å": 0.09, "Bader_charge_e": [0.94, 1.3], "change_of_Löwdin_charge_e": 0.23, "back_bonds_an_atom": {"before": 3.0, "kept": 3.0}, "kept_back_bonds": {"to": "N", "length_Å": [2.092, 2.147], "ICOHP_eV": [-4.02, -3.4], "ICOBI": [0.603, 0.479]}}], "broken_back_bonds_in_the_cell": 0, "the_cell's_net_and_summed_absolute_moments_μB": {"before": [2.09, 7.2], "after": [2.24, 7.3], "note": "7.0 of that last sum lies on the held atoms at the slab's back, and not in the modified layer."}}, "levels_eV": {"work_function_before_and_after": {"r²SCAN+rVV10": [3.79, 4.07], "RPBE": [3.61, 3.89], "rev-vdW-DF2": [4.12, 4.39]}, "its_change": {"r²SCAN+rVV10": 0.29, "RPBE": 0.28, "rev-vdW-DF2": 0.27}}, "other_structures": {"others_that_r²SCAN+rVV10_relaxed_to_within_0.01_to_0.2_eV_a_cell": 2}, "structure": {"about": "Relaxed in r²SCAN+rVV10, in Cartesian Å, and without its 48 deepest atoms.", "cell": [[12.014, 0.0, 0.0], [0.0, 12.014, 0.0], [0.0, 0.0, 26.0]], "added": ["F 7.51 7.52 10.08"], "others": ["N 0.01 0.01 8.37", "N 3.00 3.00 8.37", "N 9.01 3.01 8.37", "N 3.01 9.01 8.37", "N 12.01 6.01 8.37", "N 6.01 12.01 8.36", "N 5.98 5.98 8.29", "N 9.03 9.03 8.25", "Mo 7.49 7.49 8.16", "Mo 1.50 1.51 8.07", "Mo 4.50 10.51 8.07", "Mo 10.51 4.50 8.07", "Mo 1.50 7.51 8.07", "Mo 7.51 1.50 8.07", "Mo 4.48 4.48 8.06", "Mo 10.55 10.55 8.05", "Mo 4.51 1.49 7.96", "Mo 1.51 10.51 7.96", "Mo 1.49 4.51 7.96", "Mo 10.51 1.51 7.96", "Mo 7.49 4.48 7.95", "Mo 4.48 7.49 7.95", "Mo 10.53 7.53 7.95", "Mo 7.53 10.53 7.95", "Mo 6.02 8.99 6.32", "Mo 8.99 6.02 6.32", "Mo 3.01 0.00 6.30", "Mo 12.01 3.01 6.30", "Mo 6.01 3.01 6.30", "Mo 3.01 6.01 6.30", "Mo 12.01 9.00 6.30", "Mo 9.00 12.01 6.30", "Mo 12.01 12.01 6.18", "Mo 9.01 3.01 6.18", "Mo 12.01 6.01 6.18", "Mo 3.01 9.01 6.18", "Mo 3.00 3.00 6.18", "Mo 6.01 12.01 6.18", "Mo 6.02 6.02 6.15", "Mo 9.00 9.00 6.13", "N 1.50 1.50 6.08", "N 10.51 4.51 6.08", "N 4.51 10.51 6.08", "N 7.51 1.50 6.08", "N 1.50 7.51 6.08", "N 4.50 4.50 6.07", "N 10.51 10.51 6.07", "N 7.51 7.51 6.04"]}, "notes_on_the_results": {"doubts": ["It's magnetic in r²SCAN+rVV10 (7.3 μB over all atoms) but hardly or not at all in RPBE, so that may be r²SCAN's known excess of magnetism.", "Of the starting surface: It's magnetic in r²SCAN+rVV10 (7.2 μB over all atoms) but hardly or not at all in RPBE, so that may be r²SCAN's known excess of magnetism."]}, "run_times": ["r²SCAN+rVV10 relaxation of the starting surface in our DFT code, with other functionals' single points (96 atoms): 3,302 s on 32 vCPUs (AMD EPYC).", "r²SCAN+rVV10 relaxations of a gas in our DFT code, with other functionals' single points, 6 runs (1 to 2 atoms): 29 to 3,183 s each on 8 vCPUs (AMD EPYC, Intel Xeon).", "relaxations with the treatment undone, on the learned potential PET-MAD-S (1.6): 33 s on 32 vCPUs (Intel Xeon 6975P-C).", "r²SCAN+rVV10 relaxations of the surfaces that products leave behind, in our DFT code, with other functionals' single points, 2 runs (95 atoms): 5,820 to 12,346 s each on 32 vCPUs (AMD EPYC).", "basin hopping on the learned potentials PET-MAD-XS and PET-MAD-S (1.6), 2 runs (97 atoms): 837 to 962 s each on 16 vCPUs (AMD EPYC).", "r²SCAN+rVV10 relaxations of a coverage's candidates in our DFT code, with other functionals' single points (97 atoms): 9,898 s on 32 vCPUs (AMD EPYC).", "a look for atoms to remove, on the learned potential PET-MAD-S (1.6): 33 s on 32 vCPUs (AMD EPYC 9755)."]}